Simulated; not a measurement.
{"formula": "Li3LaAs2", "space_group": "P-3m1", "property": "infrared spectrum", "method": {"name": "r²SCAN, from the harmonic vibrations at Γ and the Born charges", "program": "dft", "known_error": "In our tests of r²SCAN on 200 measured infrared and Raman lines of 41 crystals, half of the frequencies were within 1.6% and nine in ten within 7%, soft ones worst, but no intensity was compared with a measurement."}, "notes": ["By symmetry, the optical modes are 2A1g + 2Eg, seen in Raman spectra alone; and 3A2u + 3Eu, seen in infrared spectra alone.", "Only a few kinds of bond are examined in naming a mode's motion, so it may also stretch others.", "The lines are at their harmonic, transverse frequencies. Stability away from Γ wasn't calculated. Intensities are areas, averaged over directions and for a mole of the formula as it's written. A relative one has the largest as 100, and is null where symmetry forbids the line. Brackets give the direction of the field that is absorbed. Only the main shares of the kinetic energy are given."], "values": {"infrared_active_lines": 6, "strongest_line_cm-1": 197, "its_intensity_km_per_mol": 1189, "total_intensity_km_per_mol": 2779, "highest_polar_longitudinal_frequency_cm-1": 412, "lines": [{"frequency_cm-1": 107, "symmetry": "Eu (⊥ c)", "relative_intensity": 39, "raman_active": false, "kinetic_energy": "La 55%, As 39%"}, {"frequency_cm-1": 116, "symmetry": "Eg", "relative_intensity": null, "raman_active": true, "kinetic_energy": "As 97%"}, {"frequency_cm-1": 124, "symmetry": "A2u (∥ c)", "relative_intensity": 48, "raman_active": false, "kinetic_energy": "As 48%, La 42%"}, {"frequency_cm-1": 167, "symmetry": "A1g", "relative_intensity": null, "raman_active": true, "kinetic_energy": "As 100%"}, {"frequency_cm-1": 197, "symmetry": "Eu (⊥ c)", "relative_intensity": 100, "raman_active": false, "kinetic_energy": "Li 90%", "motion": "stretches Li–As"}, {"frequency_cm-1": 271, "symmetry": "A2u (∥ c)", "relative_intensity": 3, "raman_active": false, "kinetic_energy": "Li 90%", "motion": "stretches Li–As"}, {"frequency_cm-1": 324, "symmetry": "A1g", "relative_intensity": null, "raman_active": true, "kinetic_energy": "Li 100%"}, {"frequency_cm-1": 339, "symmetry": "A2u (∥ c)", "relative_intensity": 39, "raman_active": false, "kinetic_energy": "Li 93%", "motion": "stretches Li–As"}, {"frequency_cm-1": 385, "symmetry": "Eg", "relative_intensity": null, "raman_active": true, "kinetic_energy": "Li 97%", "motion": "stretches Li–As"}, {"frequency_cm-1": 410, "symmetry": "Eu (⊥ c)", "relative_intensity": 4, "raman_active": false, "kinetic_energy": "Li 98%", "motion": "stretches Li–As"}]}, "structure": {"cell": {"a": 4.348, "c": 7.061}, "sites": [["Li", "1a", 0, 0, 0], ["Li", "2d", "1/3", "2/3", 0.1385], ["La", "1b", 0, 0, 0.5], ["As", "2d", "1/3", "2/3", 0.7608]], "relaxed_in": "r²SCAN", "starting_structure": "a calculated one from the Materials Project"}, "ground_state": {"method": "r²SCAN", "program": "dft", "energy_above_hull_meV_per_atom": 0, "magnetic_order": "none"}, "notes_on_the_results": {"notes": ["The Born charges, as means over directions and each element's atoms, are 1.02 for Li, 3.98 for La and −3.52 for As. A line's dipole needn't follow from the mean Born charges, since their principal values run from 0.68 to 1.62 for Li.", "The remaining notes are on the crystal's structure and ground state.", "At its size, the gap in r²SCAN is typically 20 to 40% too narrow, by our tests, and can be under half the real one."]}, "run_times": {"this_property": ["r²SCAN DFPT Γ-point phonons, permittivity and Born charges with their ground state (6 atoms, 240 k-points, 756-point k-mesh for the density and further k-points of its own for the field's response): 28 s on 16 vCPUs (AMD EPYC)."]}}